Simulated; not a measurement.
{"property": "core-level binding energies and their shifts (XPS)", "surface": "α-cristobalite SiO₂(101) with 2.4 OSiMe₃ and 2.4 OH per nm²", "species": "tBuCOOH (pivalic acid), after a reaction on the surface. It has become C6H13O2 (with CH3 from the slab, bonded to the surface's Si). Within the slab 1 Si–C bond opened.", "structure_from": "r²SCAN+rVV10 in our DFT code relaxed it, after a search with a learned potential. That search was for the whole adsorbate and met this product on the way, so other products may lie lower, and the barrier to it wasn't calculated. In that functional it lies at -1.39 eV from the clean slab and the free adsorbate.", "series": ["Core levels of the products of the adsorption of the carboxylic acids, RCOOH, on α-cristobalite SiO₂(101) with 2.4 OSiMe₃ and 2.4 OH per nm², changing the group R", "Core levels of the products of the adsorption of tBuCOOH on the metals, nitrides and oxides that meet in selective deposition, changing the surface"], "slab": "The slab was cut from the bulk crystal, with two sheets of tetrahedra. Its lowest layers are held at the bulk's places, and their cut bonds are capped with H. Its top was annealed with the learned potential PET-MAD-S 1.6, and r²SCAN+rVV10 then chose among several forms. SiMe₃ took the place of H in half of the silanols. Here its cell has 66 O, 36 Si, 58 H and 17 C in all, on 1.63 nm², which makes 0.61 of the added species per nm². The groups are crowded, and this is one of several ways to place them.", "definition": "A binding energy is the energy that takes one electron out of that atom's core shell, with the other electrons relaxed and the nuclei held, as in the main line of an X-ray photoelectron spectrum (XPS). It counts from the clean face's vacuum level, with the substrate's own lines held where they are on the clean face, as spectra are aligned in practice. A measured spectrum counts from the sample's Fermi level, and so lies several eV lower, so it's the distances between the lines here, the substrate's included, that compare with one. A shift is this line less the other, so that a positive one is a higher binding energy. Its initial-state part is the change in the depth of the shell's Kohn–Sham level without a hole, and its final-state part is the rest, which is negative where the hole is better screened. Satellites, multiplets and vibrations are left out.", "method": "Plane-wave PAW DFT in VASP 6.6.1, in r²SCAN, HSE06 and PBEsol, all on that one structure, with a cutoff of 450 eV, real-space projectors, Gaussian smearing of 0.05 eV, the Γ point, and the Coulomb kernel cut off across the vacuum. The PAW files are O, Si_GW, H and C. Each energy is the difference of two self-consistent total energies, with and without the hole (ΔSCF). The hole is spherical and has no spin, and the rest of the core is frozen. The runs have no spin. The electron leaves the slab. Our own classical correction turns the thin slab, with a hole in every cell, into a thick solid with one hole. It treats the hole as a charge in a layered dielectric (after Komsa and Pasquarello, Phys. Rev. Lett. 110, 095505, 2013), whose permittivity is the slab's own answer to a field in r²SCAN. With a hole the bands' fillings are held, with few or no empty bands, so VASP's warnings of too few bands and of their order are expected. The energy is minimised until a step gains under 3 meV, or for at most 16 steps (twice, if those still gain over 30), in PBEsol from the ground state's orbitals, and then in each other functional from the last one's. That aims at the state which grows out of the ground state, though where the hole pulls an empty level down, electrons can drift into it. Charges are Bader's, from critic2, and count the hole's own. They're only a rough guide to a shift, since a hole makes its atom's basin swell, and the border between two atoms of one element moves easily. So a species' gain of Bader electrons overstates what the hole draws from the slab, most of all where its atom is bonded to the surface. A bond here is a distance within about 0.4 Å of the sum of two covalent radii.", "scale": "The calculation gives only differences, so each functional is made to match one measured line of each element, which no shift depends on: O 1s at 539.9 eV in H2O gas (as given by Ozaki et al., 2016); C 1s at 290.84 eV in CH4 gas (as given by Wang and Chong, 2025); Si 2p3/2 at 107.1 eV in SiH4 gas (our estimate from the 107.3 eV that Ozaki et al., 2016 give for Si 2p, which we take for the doublet's centre).", "known_errors": "Our lab check was on OH, water and small molecules on oxides, half of them on TiO₂. r²SCAN missed 14 measured shifts between two lines of one element in one sample by 0.30 eV on average, or 11% of their mean size (HSE06 by 0.31 eV and PBEsol by 0.29 eV), and by 1.1 at most, and had the right sign in 14 of the 14 of 0.2 eV or more. It missed 4 distances between lines of unlike elements by 0.34 eV on average, or 0.16% (HSE06 by 0.26 eV and PBEsol by 0.53 eV), and by 0.5 at most. That met our own marks. It had no case like this one, with such a species on this sort of substrate, so these values' errors may be larger. On the molecules by which we chose the PAW files, r²SCAN's shifts differed on average from those of all-electron PySCF, whose whole core relaxes, by 0.03 eV for O (2%; 8 molecules; 0.05 eV in the final-state part alone), 0.05 eV for C (1%; 10 molecules; 0.03 eV in the final-state part alone) and 0.18 eV for Si (7%; 6 molecules; 0.11 eV in the final-state part alone). In tests on a few insulators and semiconductors, a line moved by 0.03 eV on average and 0.16 at most with the holes twice as far apart, at the same coverage (21 holes, in PBEsol); by 0.03 eV on average and 0.10 at most with a thicker slab (9 holes, in PBEsol); by 0.01 eV on average and 0.08 at most with a finer k-mesh (15 holes, in PBEsol); by 0.03 eV on average and 0.13 at most with a cutoff of 600 eV and exact projectors (9 holes, in r²SCAN). Between our thin slabs of one compound, the distance of the substrate's own lines from each other varies by up to about 0.4 eV (0.7 in SrTiO₃). No shift of a surface species from a free molecule was checked against measurements, and such a one also has the error of the face's vacuum level. The lines are for this coverage, and include the field of the species in the other cells. In three PBEsol tests outside metals, a quarter of the coverage moved a line by 0.14 to 0.37 eV, or 14 to 27% of the species' change to the vacuum level. A line also depends on its structure: bonds 0.02 Å shorter moved one molecule's Hf 4f by 0.22 eV.", "substrate": {"about": "Its own lines are of a hole on one atom near the clean slab's middle, which is only 7 Å under its outermost atoms, moved by their initial-state shifts to the mean of that element's atoms there.", "binding_energy_eV": {"Si 2p3/2": {"r²SCAN": 107.84, "HSE06": 107.87, "PBEsol": 107.58}, "O 1s": {"r²SCAN": 537.27, "HSE06": 537.23, "PBEsol": 537.22}}, "electronic_permittivity_in_the_slab's_middle_in_r²SCAN": 2.2, "change_of_the_vacuum_level_from_the_clean_face's_in_r²SCAN_eV": -0.28}, "lines": [{"line": "O 1s", "atom": "O1", "which_is": "O in C5H10O2, bonded to C, and to Si of the surface", "atoms_like_it_with_itself": 1, "bond_lengths_ang": {"C": [1.41], "surface Si": [1.65]}, "height_over_the_clean_face's_outermost_heavy_atom_ang": -0.5, "binding_energy_eV": {"r²SCAN": 536.98, "HSE06": 536.95, "PBEsol": 537.04}, "shifts": [{"from": "the substrate's own line", "eV": {"r²SCAN": -0.28, "HSE06": -0.28, "PBEsol": -0.18}, "initial-state_part_in_r²SCAN_eV": -0.05, "final-state_part_in_r²SCAN_eV": -0.23}, {"from": "free tBuCOOH's O bonded to C", "eV": {"HSE06": -0.9, "PBEsol": -0.87}, "initial-state_part_in_r²SCAN_eV": 0.28, "final-state_part_in_r²SCAN_eV": -1.13}], "in_r²SCAN": {"bader_charge_without_and_with_the_hole_e": [-1.41, -0.8], "species'_gain_of_bader_electrons_with_the_hole": 0.33, "correction_for_the_hole's_images_already_included_eV": 2.26}}, {"line": "C 1s", "atom": "C2", "which_is": "C in C5H10O2, bonded to 2 O and C, and to C of the surface", "atoms_like_it_with_itself": 1, "bond_lengths_ang": {"O": [1.41, 1.44], "C": [1.56], "surface C": [1.52]}, "height_over_the_clean_face's_outermost_heavy_atom_ang": -0.3, "binding_energy_eV": {"r²SCAN": 292.99, "HSE06": 293.11, "PBEsol": 292.97}, "shifts": [{"from": "free tBuCOOH's C bonded to 2 O and C", "eV": {"r²SCAN": -1.6, "HSE06": -1.72, "PBEsol": -1.54}, "initial-state_part_in_r²SCAN_eV": -0.14, "final-state_part_in_r²SCAN_eV": -1.46}], "in_r²SCAN": {"bader_charge_without_and_with_the_hole_e": [1.02, -0.02], "species'_gain_of_bader_electrons_with_the_hole": 0.62, "correction_for_the_hole's_images_already_included_eV": 2.3}}, {"line": "O 1s", "atom": "O3", "which_is": "O in C5H10O2, bonded to H and C", "atoms_like_it_with_itself": 1, "bond_lengths_ang": {"H": [0.97], "C": [1.44]}, "hydrogen_bonds": ["accepted from O, 1.73 Å from the H"], "height_over_the_clean_face's_outermost_heavy_atom_ang": -0.8, "binding_energy_eV": {"r²SCAN": 537.95, "HSE06": 537.94, "PBEsol": 537.95}, "shifts": [{"from": "the substrate's own line", "eV": {"r²SCAN": 0.68, "HSE06": 0.71, "PBEsol": 0.73}, "initial-state_part_in_r²SCAN_eV": 0.57, "final-state_part_in_r²SCAN_eV": 0.11}, {"from": "free tBuCOOH's O bonded to H and C", "eV": {"r²SCAN": -1.87, "HSE06": -1.9, "PBEsol": -1.87}, "initial-state_part_in_r²SCAN_eV": -0.7, "final-state_part_in_r²SCAN_eV": -1.17}], "in_r²SCAN": {"bader_charge_without_and_with_the_hole_e": [-1.2, -0.77], "species'_gain_of_bader_electrons_with_the_hole": 0.29, "correction_for_the_hole's_images_already_included_eV": 2.26}}, {"line": "C 1s", "atom": "C4", "which_is": "C in C5H10O2, bonded to 4 C", "atoms_like_it_with_itself": 1, "bond_lengths_ang": {"C": [1.53, 1.53, 1.53, 1.56]}, "height_over_the_clean_face's_outermost_heavy_atom_ang": 1.2, "binding_energy_eV": {"r²SCAN": 290.2, "HSE06": 290.27, "PBEsol": 290.29}, "shifts": [{"from": "free tBuCOOH's C bonded to 4 C", "eV": {"r²SCAN": -1.1, "HSE06": -1.12, "PBEsol": -1.12}, "initial-state_part_in_r²SCAN_eV": -0.26, "final-state_part_in_r²SCAN_eV": -0.84}], "in_r²SCAN": {"bader_charge_without_and_with_the_hole_e": [0.09, -0.98], "species'_gain_of_bader_electrons_with_the_hole": 0.22, "correction_for_the_hole's_images_already_included_eV": 2.4}}, {"line": "C 1s", "atom": "C5", "which_is": "C in C5H10O2, bonded to 3 H and C", "atoms_like_it_with_itself": 3, "bond_lengths_ang": {"H": [1.09, 1.09, 1.09], "C": [1.53]}, "height_over_the_clean_face's_outermost_heavy_atom_ang": 2.0, "binding_energy_eV": {"r²SCAN": 289.85, "HSE06": 289.86, "PBEsol": 289.83}, "shifts": [{"from": "free tBuCOOH's C bonded to 3 H and C (the mean of 3 such atoms, at 290.60 eV in r²SCAN, which lie from 290.44 to 290.69)", "eV": {"r²SCAN": -0.75, "HSE06": -0.77, "PBEsol": -0.79}, "initial-state_part_in_r²SCAN_eV": -0.05, "final-state_part_in_r²SCAN_eV": -0.7}], "in_r²SCAN": {"bader_charge_without_and_with_the_hole_e": [0.0, -1.12], "species'_gain_of_bader_electrons_with_the_hole": 0.17, "range_of_the_like_atoms'_initial-state_shifts_from_this_one_eV": [-0.05, 0.02], "correction_for_the_hole's_images_already_included_eV": 2.46}}, {"line": "Si 2p3/2", "atom": "Si6", "which_is": "surface Si bonded to O and 2 C, and to O of the species", "atoms_like_it_with_itself": 1, "bond_lengths_ang": {"O": [1.64], "C": [1.85, 1.85], "species O": [1.65]}, "height_over_the_clean_face's_outermost_heavy_atom_ang": -1.2, "binding_energy_eV": {"r²SCAN": 106.52, "HSE06": 106.55, "PBEsol": 106.4}, "shifts": [{"from": "the substrate's own line", "eV": {"r²SCAN": -1.32, "HSE06": -1.32, "PBEsol": -1.18}, "initial-state_part_in_r²SCAN_eV": -1.1, "final-state_part_in_r²SCAN_eV": -0.22}], "in_r²SCAN": {"bader_charge_without_and_with_the_hole_e": [3.02, 2.6], "correction_for_the_hole's_images_already_included_eV": 2.23}}, {"line": "C 1s", "atom": "C7", "which_is": "surface C bonded to 3 H, and to C of the species", "atoms_like_it_with_itself": 1, "bond_lengths_ang": {"H": [1.09, 1.09, 1.09], "species C": [1.52]}, "height_over_the_clean_face's_outermost_heavy_atom_ang": -1.2, "binding_energy_eV": {"r²SCAN": 289.53, "HSE06": 289.54, "PBEsol": 289.49}, "in_r²SCAN": {"bader_charge_without_and_with_the_hole_e": [0.01, -1.12], "correction_for_the_hole's_images_already_included_eV": 2.24}}], "agreement_of_the_functionals": {"shifts_whose_sign_they_agree_on": 8, "shifts_whose_sign_they_disagree_on": 0, "their_mean_span": "0.08 eV, or 7% of the shifts' mean size"}, "clean_face's_top_atoms'_binding_energies_in_r²SCAN_eV": ["C bonded to 3 H and Si, 0.0 Å deep: 289.00", "Si bonded to O and 3 C, 1.4 Å deep: 105.70", "O bonded to H and Si, 3.3 Å deep: 537.76", "Si bonded to 4 O, 4.9 Å deep: 107.86", "O bonded to 2 Si, 2.7 Å deep: 536.72", "C bonded to 3 H and Si, 0.8 Å deep: 288.84", "C bonded to 3 H and Si, 1.9 Å deep: 288.60", "Si bonded to 4 O, 4.3 Å deep: 107.73"], "structure": {"about": "In Å, with z along the outward normal. The atoms with lines are numbered, and the rest of the species and the slab's nearest atoms follow.", "cell_ang": [[12.857, 0.0, 0.0], [-2.052, 12.692, 0.0], [0.0, 0.0, 25.0]], "atoms": ["O1 0.00 0.00 0.00", "C2 -0.72 -1.20 0.16", "O3 0.14 -2.26 -0.30", "C4 -1.01 -1.39 1.68", "C5 0.31 -1.46 2.46", "Si6 -0.20 1.47 -0.70", "C7 -1.94 -1.29 -0.74", "C -1.82 -0.21 2.21", "C -1.79 -2.69 1.91", "H 0.92 -0.57 2.28", "H 0.89 -2.34 2.19", "H 0.09 -1.52 3.52", "H -2.06 -0.38 3.26", "H -1.26 0.72 2.14", "H -2.77 -0.08 1.68", "H -1.26 -3.54 1.48", "H -1.91 -2.86 2.98", "H -2.79 -2.64 1.47", "H 1.02 -2.07 0.05", "H -1.68 -0.94 -1.74", "H -2.77 -0.70 -0.37", "H -2.26 -2.33 -0.82", "O 0.19 1.38 -2.29", "H 0.27 -2.30 -2.03", "C 1.03 2.56 0.16", "C -1.92 2.12 -0.52", "H 2.39 -0.60 0.36", "H -4.42 -3.52 0.21", "H -1.51 -4.53 -0.56", "H 3.35 -2.09 0.58", "H -2.06 2.98 -1.18", "H 0.70 2.79 1.18", "H -2.11 2.45 0.50", "H 1.16 3.51 -0.37", "H 2.01 2.08 0.22", "H -2.68 1.39 -0.80", "C 3.40 -1.01 0.49", "O 0.44 -2.06 -2.96", "C -4.68 -4.55 0.44", "H -3.76 -5.14 0.42", "H 3.79 -0.61 1.44", "H -5.08 -4.58 1.46", "Si 0.43 1.90 -3.79"]}, "run_times": ["the ground state of a slab in VASP, in PBEsol and then r²SCAN and then HSE06, with its answer to a field (177 atoms): 1,804 s on 16 vCPUs (AMD EPYC).", "a core hole of a slab in VASP, in PBEsol and then r²SCAN and then HSE06, 7 runs (177 atoms): 928 to 1,421 s each on 16 vCPUs (AMD EPYC, Intel Xeon)."]}